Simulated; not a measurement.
{"formula": "FeCo2", "space_group": "I4/mmm", "property": "magnetic ground state among collinear orders", "method": {"name": "r²SCAN", "program": "dft", "known_error": "On metals of V to Ni other than oxides and halides in our tests, it told rightly whether a magnet has a net moment or is an antiferromagnet in 82 of 96, made strong magnets' net moments 14% too large on average, and gave moments to 13 of 22 that have no magnetic order. Its competing phases and elements may have used one too. Put on one zero, their energies agreed within 0.13 meV per atom in nine of ten, but about one magnetic run in fifty ended in another state."}, "notes": ["The moments are spins alone, and a site's is that within a sphere whose radius is about 0.4 of its atom's shortest bond.", "Moments that are too large can reverse the polarisation's sign, as they do in iron.", "r²SCAN puts the magnetic metals Cr, Fe and Co too low in energy beside many of their compounds, so one that has been made can seem unstable, most of all where that element is among its competing phases.", "In our tests r²SCAN made most magnetic metals' net moments too large, a few by over half. A weak moment can be several times too large, and even a large one may not be real."], "caution": "Some of these results are doubtful; see the notes after them.", "values": {"magnetic_order": "ferromagnetic", "kind_of_order_is_decided_in_this_method": true, "net_moment_μB_per_formula_unit": 6.56, "magnetisation_T": 2.26, "site_moments_μB": {"Fe": 2.99, "Co": 1.97}, "spin_polarisation_at_fermi_level_percent": -58, "list_of_orders": [{"order": "parallel spins", "energy_meV_per_magnetic_atom": 0}, {"order": "spins opposed in none of the Co–Fe pairs at 2.44 Å, all of the Co–Co pairs at 2.45 Å and none at 2.82 Å", "energy_meV_per_magnetic_atom": 244}, {"order": "spins opposed in 1/4 of the Co–Fe pairs at 2.44 Å, 1/4 of the Co–Co pairs at 2.45 Å and 2/5 at 2.82 Å", "energy_meV_per_magnetic_atom": 246}, {"order": "Co opposed to Fe (spins opposed in all of the Co–Fe pairs at 2.44 Å, none of the Co–Co pairs at 2.45 Å and none at 2.82 Å)", "energy_meV_per_magnetic_atom": 571}]}, "structure": {"cell": {"a": 2.82, "c": 8.486}, "sites": [["Fe", "2a", 0, 0, 0], ["Co", "4e", 0, 0, 0.3341]], "relaxed_in": "r²SCAN", "starting_structure": "a calculated one from the Alexandria database"}, "ground_state": {"method": "r²SCAN", "program": "dft", "energy_above_hull_meV_per_atom": 7}, "notes_on_the_results": {"notes": ["By their coarse meshes of k-points, the list's energies can be several meV off.", "The polarisation is averaged over about 0.1 eV, and is negative since it favours the minority spin.", "This is the lowest state found from 12 collinear starts. The list's distances and energies, per Fe or Co atom, are from rougher runs with fewer k-points, on the structure relaxed from parallel spins. With the two compared states relaxed and with the full k-points, the best other state of short period lies 239 meV per Fe or Co atom higher. An order that turns over less often, as with two layers up and two down, lies closer to parallel spins, at +226 meV per Fe or Co atom with the full k-points, but isn't counted as the best other state. The list leaves out further states, from +321 up."]}}